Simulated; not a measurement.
{"formula": "Ba2Au", "space_group": "C2/m", "property": "relaxed structure and formation energy", "method": {"name": "r²SCAN+rVV10", "program": "dft", "known_error": "On layered crystals in our tests, it missed measured formation enthalpies by 0.08 eV per atom and volumes by 1.9% on average. Its competing phases and elements may have used any of our builds. Put on one zero, their energies agreed within 0.13 meV per atom in nine of ten, but about one magnetic run in fifty ended in another state."}, "notes": ["A learned potential took the relaxation's first steps, and DFT finished it. No distortion of lower symmetry was looked for, except any that an order of spins or orbitals brings, so the crystal may be unstable against one.", "The values with spin–orbit coupling rest on a further run, with no atom moved and the spins started along c. All the others leave it out.", "The hull is built from a list of measured and predicted phases of these elements, in the same method. Most of those were relaxed by a learned potential and then loosely by DFT, which in a few left the potential's cell as it was.", "In our tests the cohesive energies of 22 transition metals missed by 0.4 eV per atom on average, and a compound carries its elements' errors in proportion.", "The states at the Fermi level are averaged over about 0.1 eV.", "A label such as Ba1 counts that element's sites, in the structure's order.", "The formation energy is relative to bcc Ba and fcc Au."], "caution": "Some of these results are doubtful; see the notes after them.", "structure": {"cell": {"a": 15.364, "b": 4.317, "c": 9.891, "beta": 127.99}, "sites": [["Ba", "4i", 0.0822, 0, 0.407], ["Ba", "4i", 0.3296, 0, 0.922], ["Au", "4i", 0.3801, 0, 0.2996]], "relaxed_in": "r²SCAN+rVV10", "before_relaxation": {"source": "a calculated one from the Alexandria database", "space_group": "C2/m", "cell": {"a": 15.386, "b": 4.422, "c": 9.938, "beta": 126.94}, "sites": [["Ba", "4i", 0.0784, 0, 0.3971], ["Ba", "4i", 0.3264, 0, 0.9172], ["Au", "4i", 0.3793, 0, 0.3018]]}}, "values": {"formation_energy_eV_per_atom": -0.521, "energy_above_hull_meV_per_atom": 5, "cohesive_energy_eV_per_atom": 3.28, "band_gap_eV": 0.0, "states_at_fermi_level_per_eV_per_atom": 0.99, "unenhanced_sommerfeld_coefficient_mJ_per_K2_per_mol_of_atoms": 2.32, "density_g_per_cm3": 6.06, "volume_Å3_per_atom": 43.09, "magnetic_order": "ferromagnetic", "kind_of_order_is_decided_in_this_method": false, "net_moment_μB_per_formula_unit": 0.1, "formation_energy_with_spin_orbit_eV_per_atom": -0.522, "band_gap_with_spin_orbit_eV": 0.0, "dimensions_of_bonding": 2, "is_polar": false, "nearest_neighbours_Å": {"Ba–Au": 3.31}, "neighbours": {"Ba1": "4 Au at 3.37 Å and 4 Ba (1 at 3.94, 1 at 4.07 and 2 at 4.32 Å)", "Ba2": "3 Au (1 at 3.31 and 2 at 3.34 Å) and 1 Ba at 4.07 Å", "Au": "7 Ba (1 at 3.31, 2 at 3.34 and 4 at 3.37 Å) and 1 Au at 3.36 Å"}, "lowest_mixture_of_other_formulas": [{"formula": "Ba3Au2", "space_group": "R-3", "share_of_atoms": 0.556, "formation_energy_eV_per_atom": -0.629, "structure_is_from": "the Materials Project"}, {"formula": "Ba3Au", "space_group": "P6_322", "share_of_atoms": 0.444, "formation_energy_eV_per_atom": -0.397, "structure_is_from": "our own calculations"}], "energy_above_that_mixture_meV_per_atom": 5}, "notes_on_the_results": {"notes": ["The strongest bonds, judged by their lengths, form layers, and the shortest contact between those is Ba–Ba at 4.46 Å.", "Another structure of this formula, one built by analogy with a form of AuSn₂, in space group Pbca, lies 4 meV per atom above the crystal, which counts as a tie, and has nearly the same volume.", "The magnetic order is undecided, since a rougher run with opposed spins, which are slight within the atomic spheres, ended near or below parallel spins and wasn't followed up. DFT often gives a metal weak moments that the real one lacks, so this one's may not be real.", "Its states at the Fermi level have no value with spin–orbit coupling, since the ground state and the further runs with it and without it don't all have the same net moment, which may or may not be the coupling's doing.", "The Ba–Ba contact of 4.46 Å isn't counted as a bond, but is at most 5% longer than the bonds in Ba metal, so the crystal's bonding may well be three-dimensional after all."]}, "run_times": {"relaxation_and_ground_state": ["The learned potential PET-MAD, first guess at the structure, which DFT may not use (6 atoms): 8 s on 4 vCPUs (Intel Xeon).", "r²SCAN+rVV10 single point, 4 runs (6 atoms): from 12 s (135 k-points, light settings) to 40 s (40 k-points, spin-polarised) on 4 vCPUs (Intel Xeon), summing to 84 s.", "r²SCAN+rVV10 single point, 8 runs (spin-polarised, light settings): from 7 s (6 atoms, 135 k-points) to 42 s (12 atoms, 72 k-points) on 16 vCPUs (AMD EPYC), summing to 2.2 min.", "r²SCAN+rVV10 relaxation, 5 runs (6 atoms): from 13 s (135 k-points, 8 steps) to 70 s (375 k-points, spin-polarised, 3 steps) on 16 vCPUs, summing to 3.8 min.", "r²SCAN+rVV10 single point with band energies (6 atoms, 375 k-points, bands at 270 k-points, spin-polarised): 30 s on 16 vCPUs (AMD EPYC).", "r²SCAN+rVV10 single point with density of states (6 atoms, 81 k-points, 648-point k-mesh for the density of states, spin-polarised): 14 s on 16 vCPUs (AMD EPYC).", "r²SCAN+rVV10+SOC single point with density of states (6 atoms, 81 k-points, 648-point k-mesh for the density of states): 52 s on 16 vCPUs (AMD EPYC).", "Together these used 2.1 vCPU-hours."]}}